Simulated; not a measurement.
{"formula": "YIrCuGe2", "space_group": "I-4m2", "property": "optical response and colour of a metal", "method": {"name": "r²SCAN", "program": "dft", "known_error": "In our tests on 21 metals, its reflectance near 633 nm missed the measured one by 4 percentage points in the median, but by 19 to 28 in copper, TiN and AuAl₂, and in an earlier test by 38 in VN."}, "notes": ["The spectrum is that of independent particles, without local fields or spin–orbit coupling. The free electrons' damping isn't calculated, but taken as 0.1 eV. The transitions between bands are smeared by 0.1 eV, and their lifetimes, which would smooth peaks and dips, are left out.", "A reflectance is a flat surface's at normal incidence, and the colour is that of its mirror reflection in daylight. They and ε are means over polarisations. The film is free-standing and has that mean ε, and the sunlight is AM1.5G. The sphere is far smaller than the wavelength, and a value for a range is a mean over photon energy.", "r²SCAN puts the filled d bands of Cu too high, so any transitions from them begin too low, in a true metal by some tenths of an eV.", "The lowest plasmon is taken as the first energy at which ε₁ rises through zero with an ε₂ under 2, or under 5 if that zero is sharp. The strongest peak of energy loss can lie far higher. Over 8 eV ε₁ often grazes zero, so the plasmon can be many eV wide, and another zero could have counted. Its energy hasn't been tested against measurement."], "structure": {"cell": {"a": 4.106, "c": 10.252}, "sites": [["Y", "2a", 0, 0, 0], ["Ir", "2c", 0, 0.5, 0.25], ["Cu", "2d", 0, 0.5, 0.75], ["Ge", "4e", 0, 0, 0.3793]], "relaxed_in": "r²SCAN", "starting_structure": "a calculated one from the Alexandria database"}, "values": {"unscreened_plasma_energy_of_free_electrons_eV": 4.49, "least_unscreened_plasma_energy_over_polarisations_eV": 3.87, "polarisation_of_plasmon_and_onset": "along c", "lowest_plasmon_eV": 16.1, "interband_onset_eV": null, "reflectance_percent": {"450 nm": 42, "550 nm": 41, "633 nm": 42, "650 nm": 44}, "permittivity_at_633_nm": {"ε1": 0.53, "ε2": 10}, "interband_ε2": {"0.5 eV": 56, "0.75 eV": 46, "1 eV": 39, "1.25 eV": 20, "1.5 eV": 15, "2 eV": 10, "3 eV": 10, "5 eV": 8.3}, "colour_CIELAB": {"L*": 71, "a*": 0, "b*": 0, "C*": 1}, "sunlight_absorbed_by_an_opaque_piece_percent": 44, "daylight_through_a_10_nm_film_percent": 37, "width_of_hyperbolic_range_eV": 0.0, "absorption_of_a_small_sphere_in_water_um2_per_um3": {"400 to 700 nm": 19, "700 to 1350 nm": 7.1}, "mean_interband_ε2_from_800_to_2500_nm": 34}, "ground_state": {"method": "r²SCAN", "program": "dft", "energy_above_hull_meV_per_atom": 88, "magnetic_order": "none"}, "notes_on_the_results": {"notes": ["The free electrons' plasma energy is 4.49 eV (3.9 across c and 5.5 along c). The plasmon is given for light polarised along c, where the crystal conducts best. That polarisation's ε₁ first rises through zero at 2.26 eV, but with an ε₂ of 8.9 that is too damped to count as a plasmon. The lowest zero that is sharp, or has little loss, is the plasmon at 16.10 eV.", "Up to 8 eV, the mean ε₂ of the transitions between bands has a local peak of 12 at 2.5 eV. For light polarised along c, the ε₂ of the transitions between bands is already over 1 at 0.3 eV, the lowest energy that is looked at, so no onset is given. A clear window, in which it stays under 1 just above the plasmon, is looked for only where the plasmon lies under 5 eV.", "At 633 nm, by axis, ε is 2.3 + 10i across c and −2.9 + 9.6i along c. Depending on the polarisation, it reflects 39% across c and 49% along c, a contrast of 10 points.", "The absorption of a small sphere of it in water has no strong, clear peak between 0.5 and 5 eV, but rises to 46 μm² per μm³ by 5 eV. The sphere's plasmon needs ε₁ near −3.5 and a small ε₂.", "From 1.86 eV to 2.26 eV, ε₁ is negative for one polarisation and positive for another, and that is the widest of several such stretches. But to count as hyperbolic it has to be larger in size than ε₂ in both, and no such range is 0.05 eV wide. Within that stretch it comes nearest at 1.99 eV, where ε is 2.8 + 11i across c and −2.5 + 9.5i along c."]}, "run_times": {"this_property": ["r²SCAN single point with independent-particle optics (5 atoms, 864 k-points, 76 bands, k·p interpolation between the k-points): 48 s on 4 vCPUs (AMD EPYC)."]}}